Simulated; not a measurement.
{"formula": "Tl3W2Cl9", "space_group": "P6_3/mmc", "property": "orbital make-up of the electronic states", "method": {"name": "r²SCAN+U+rVV10 (U = 3 eV on W), with Löwdin's projections of the states", "program": "our DFT code", "known_error": "In our tests on eleven compounds of Cr to Ni, VASP's U, which acts on other orbitals than our DFT code's, gave the d states 1 to 9 points more of the valence edge, in one made the lowest empty state another band's, and moved the d states' centre up by up to 0.4 eV and the anion's p down by up to 0.6 in the five where those were compared, while another choice of orbitals often changes a share by 10 to 60% of itself."}, "notes": ["Our DFT code projects the states on free atoms' orbitals, made orthogonal by Löwdin's method, and our own script averages over energy, so counts and shares are approximate.", "A shell's centre is the mean energy of the middle 80% of its filled states, over all its element's atoms, and its marks are the means around their 10% and 90% points. Its count includes its share of the bonds, so a formally empty shell has one too.", "Energies are from the valence-band top, and states are counted down to −17 eV. A shell may have gaps between its marks, so its centre is a mean and needn't be a level. Weight in a distant band can pull a mark far out, and the centre too.", "The U lowers the filled states of the shell that it acts on and raises the empty ones, so these figures depend on its size.", "The shares of the highest filled and the lowest empty state are means over any states that are degenerate with them. Those within 0.3 eV can differ, since a flatter band nearby can outweigh that state.", "The rest of the states lies in shells that aren't named, such as most elements' outer s, or in no orbital, as between the atoms. Most metals' empty p shells aren't projected on, so their neighbours' counts and shares take in part of that weight.", "These states are calculated without spin–orbit coupling, which would split Tl 6p and W 5d.", "The remaining notes are on the crystal's structure and ground state.", "The magnetic orders were compared without spin–orbit coupling, which is strong on W, and can change which is lowest.", "r²SCAN+U+rVV10 can choose the wrong magnetic order, or give one to a crystal that really has none."], "caution": "The crystal's structure or ground state is in some doubt; see the notes after the results.", "structure": {"cell": {"a": 6.965, "c": 17.376}, "sites": [["Tl", "2b", 0, 0, 0.25], ["Tl", "4f", "1/3", "2/3", 0.0618], ["W", "4f", "1/3", "2/3", 0.6645], ["Cl", "6h", 0.4985, 0.997, 0.25], ["Cl", "12k", 0.1688, 0.3376, 0.5863]], "relaxed_in": "r²SCAN+U+rVV10 (U = 3 eV on W)", "starting_structure": "a calculated one from the Materials Cloud three-dimensional crystals database, as copied in the data set Massive Atomic Diversity"}, "values": {"filled_shells": {"Tl 6s": {"electrons_per_atom": 2.0, "centre_eV": -3.72, "lower_mark_eV": -5.4, "upper_mark_eV": -1.6}, "Tl 6p": {"electrons_per_atom": 0.7, "centre_eV": null, "lower_mark_eV": null, "upper_mark_eV": -1.1}, "W 5d": {"electrons_per_atom": 4.5, "centre_eV": -2.82, "lower_mark_eV": null, "upper_mark_eV": -0.2}, "Cl 3p": {"electrons_per_atom": 5.4, "centre_eV": -2.91, "lower_mark_eV": -4.9, "upper_mark_eV": -1.3}}, "shares_within_0.3_eV_of_the_valence_band_top_percent": {"W 5d": 49, "Cl 3p": 45, "Tl 6p": 2, "Tl 6s": 2, "the rest": 1}, "shares_within_0.3_eV_of_the_conduction_band_bottom_percent": {"Tl 6p": 52, "W 5d": 31, "Cl 3p": 6, "the rest": 10}, "shares_of_the_highest_filled_state_percent": {"W 5d": 49, "Cl 3p": 48, "Tl 6p": 1, "Tl 6s": 1, "the rest": 1}, "shares_of_the_lowest_empty_state_percent": {"Tl 6p": 48, "W 5d": 41, "Cl 3p": 4, "the rest": 7}}, "ground_state": {"method": "r²SCAN+U+rVV10", "program": "our DFT code", "energy_above_hull_meV_per_atom": 0, "magnetic_order": "antiferromagnetic"}, "notes_on_the_results": {"notes": ["Part of Tl 6p lies far down, among the s bands, which pull its lower mark down to −15.3 eV, and can pull its centre too, which comes out at −5.60 eV, so neither is given as a value.", "Part of W 5d lies far down, among the s bands, which pull its lower mark down to −7.6 eV, so that isn't given as a value.", "The remaining notes are on the crystal's structure and ground state.", "The crystal's relaxation began in space group P6_3/m with 28 atoms in the primitive cell, and ended within 0.03 Å of the higher symmetry of space group P6_3/mmc.", "The lowest calculated mixture of competing phases rests on the fitted energy of W, with which that metal's compounds are usually off by 0.1 eV for each of its atoms, and seldom by over 0.3. Alloys and other metal-rich compounds of W are left out in r²SCAN+U+rVV10, and one of them might lower the mixture.", "The ground state's band edges weren't searched for again with spin–orbit coupling, so its gap with that may be too wide.", "The gap in r²SCAN+U+rVV10 may be too narrow, but a U on Mo or W can also open a gap in a crystal that is really a metal.", "A U works against bonds between atoms of Mo or W, and favours moments in their place: in our tests with r²SCAN, it removed the pairs of MoO₂'s measured structure, and took the real La₂Mo₂O₇ from 9 to 67 meV per atom above the hull. Here such atoms have moments and lie near enough to bond, so those moments, the structure and any gap may be false, and the crystal may seem more stable than it is."]}, "run_times": {"this_property": ["Our DFT code, r²SCAN+U+rVV10 single point with density of states (56 atoms, 36 k-points, 160-point k-mesh for the density of states, spin-polarised): 12 min on 16 vCPUs (AMD EPYC)."]}}